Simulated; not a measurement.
{"formula": "Li2Sc2PdPtAl2", "space_group": "P-4m2", "property": "orbital make-up of the electronic states", "method": {"name": "r²SCAN, with Löwdin's projections of the states", "program": "our DFT code", "known_error": "In our tests on 61 crystals, our DFT code and VASP agreed within 0.05 eV on a centre and 1 point on a share nine times in ten, but another choice of orbitals often changes a share by 10 to 60% of itself, and typically moves a centre by 0.1 eV, or by 0.3 for an early metal's d and 0.7 for a metal's p."}, "notes": ["Our DFT code projects the states on free atoms' orbitals, made orthogonal by Löwdin's method, and our own script averages over energy, so counts and shares are approximate.", "A shell's centre is the mean energy of the middle 80% of its filled states, over all its element's atoms, and its marks are the means around their 10% and 90% points. Its count includes its share of the bonds, so a formally empty shell has one too.", "Energies are from the Fermi level, and states are counted down to −12 eV, or −17 for Sc 3d and Al 3p. A shell may have gaps between its marks, so its centre is a mean and needn't be a level. Weight in a distant band can pull a mark far out, and the centre too.", "Densities of states are of both spins, and are converged to about 5%, except beside narrow peaks and in dips. Those at the Fermi level are averaged over about 0.1 eV, so beside a steep edge they take in its tail.", "The rest of the states lies in shells that aren't named, such as most elements' outer s, or in no orbital, as between the atoms. Most metals' empty p shells aren't projected on, so their neighbours' counts and shares take in part of that weight.", "The d shell of Sc is wide enough to take in part of the neighbours' states, so its weight in the filled states and at the Fermi level can be too high.", "These states are calculated without spin–orbit coupling, which would split Pt 5d."], "structure": {"cell": {"a": 4.476, "c": 6.335}, "sites": [["Li", "1a", 0, 0, 0], ["Li", "1c", 0.5, 0.5, 0.5], ["Sc", "2g", 0, 0.5, 0.251], ["Pd", "1b", 0.5, 0.5, 0], ["Pt", "1d", 0, 0, 0.5], ["Al", "2g", 0, 0.5, 0.7456]], "relaxed_in": "r²SCAN", "starting_structure": "a calculated one from the Open Quantum Materials Database"}, "values": {"filled_shells": {"Sc 3d": {"electrons_per_atom": 1.8, "centre_eV": -1.92, "lower_mark_eV": -4.8, "upper_mark_eV": -0.1}, "Pd 4d": {"electrons_per_atom": 9.3, "centre_eV": -3.54, "lower_mark_eV": -4.3, "upper_mark_eV": -2.7}, "Pt 5d": {"electrons_per_atom": 9.0, "centre_eV": -3.73, "lower_mark_eV": -4.6, "upper_mark_eV": -2.6}, "Al 3p": {"electrons_per_atom": 2.8, "centre_eV": -2.17, "lower_mark_eV": -4.7, "upper_mark_eV": -0.2}}, "states_at_the_fermi_level_per_eV_per_atom": 0.73, "mean_states_per_eV_per_atom_in_ranges_from_the_fermi_level": {"−1.5 to 0 eV": 0.52, "−0.3 to 0 eV": 0.78, "0 to 0.3 eV": 0.61, "0 to 1.5 eV": 0.19}, "shares_at_the_fermi_level_percent": {"Sc 3d": 48, "Al 3p": 32, "Pt 5d": 5, "Pd 4d": 4, "the rest": 11}, "states_at_the_fermi_level_per_eV_per_atom_of_its_element": {"Sc 3d": 1.4, "Pd 4d": 0.24, "Pt 5d": 0.29, "Al 3p": 0.94}}, "ground_state": {"method": "r²SCAN", "program": "our DFT code", "energy_above_hull_meV_per_atom": 0, "magnetic_order": "none"}, "notes_on_the_results": {"notes": ["Within 1.5 eV of the Fermi level the density of states, per eV and atom and averaged over about 0.1 eV, is highest (0.79) at −0.15 eV. It stays above half of that from −0.83 to +0.38 eV. Unaveraged, it is under 0.002, as in a gap or a very light band, from about +0.53 to +1.23 eV."]}, "run_times": {"this_property": ["Our DFT code, r²SCAN single point with density of states (8 atoms, 384 k-points, 2,475-point k-mesh for the density of states): 16 s on 16 vCPUs (Intel Xeon)."]}}